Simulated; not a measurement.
{"formula": "Sr6ScAl(BO3)6", "space_group": "R-3", "property": "point defect", "of": {"defect": "N on O's site", "site": ["O", "18f", 0.0279, 0.8754, 0.1428]}, "method": {"name": "r²SCAN supercell at one k-point, searched from several starting structures in PBEsol, relaxed in VASP, given its energies by single points in our DFT code, corrected for its size, and set against HSE06's band edges", "program": "VASP 6.6.1 for the supercells' structures, with our DFT code for their energies, our DFT code for the band edges and the permittivity, and pydefect 0.10.1 for the correction", "known_error": "Twenty-four acceptors' levels were 0.26 eV from measured ones on average, and mostly too deep; formation energies were 0.5 eV off for Schottky and Frenkel pairs, nearly all in halides, and a like calculation of neutral oxygen vacancies was 0.8 eV off. All those tests but the oxygen vacancies' had VASP's energies for the supercells, and not our DFT code's. The cells weren't relaxed again in our DFT code, which would usually change the energies only slightly. A capture's relaxation and emission peak are more sensitive to that."}, "notes": ["Charges from +1 to −1 were calculated, in a supercell of 128 atoms whose images lie 12.0 Å apart. There, at one mean-value k-point, away from Γ, VASP relaxed twelve defect structures with PBEsol, and then, with r²SCAN, the best at each charge that the defect held. A relaxation stops, often at its first step in the second functional, once it is predicted to gain under 4 meV more in the first or 8 meV in the second, and that gain is counted. One that runs out of steps may have up to 50 meV left. The size correction (after Kumagai and Oba) uses a static permittivity of 9.9 to 10.5 by axis. Of three sites it is on the one that is lowest at a charge of −1, by 0.17 and 0.43 eV in PBEsol. Its other charges were started only there, and on another site its levels may differ.", "The remaining notes are on the crystal's structure and ground state.", "The gap in r²SCAN is typically 20 to 30% too narrow, by our tests."], "caution": "Some of these results are doubtful; see the notes after them.", "structure": {"cell": {"a": 12.04, "c": 9.002}, "sites": [["Sr", "18f", 0.0401, 0.4727, 0.305], ["Sc", "3a", 0, 0, 0], ["Al", "3b", 0, 0, 0.5], ["B", "18f", 0.056, 0.1864, 0.2388], ["O", "18f", 0.0108, 0.2643, 0.1914], ["O", "18f", 0.0279, 0.8754, 0.1428], ["O", "18f", 0.0439, 0.1501, 0.3862]], "relaxed_in": "r²SCAN", "starting_structure": "a calculated one from the Materials Cloud three-dimensional crystals database, as copied in the data set Massive Atomic Diversity"}, "values": {"host_band_gap_eV": 6.89, "stable_charges": [1, 0, -1], "transition_levels": [{"charges": "+1/0", "above_valence_band_eV": null, "below_conduction_band_eV": null}, {"charges": "0/-1", "above_valence_band_eV": 2.87, "below_conduction_band_eV": 4.02}], "formation_energy_with_fermi_level_at_valence_band_top_eV": {"+1": null, "0": 2.48, "-1": 5.35}, "formation_energy_with_fermi_level_in_mid_gap_eV": 1.9, "growth_for_these_energies": {"favours_the_defect": "most", "chemical_potentials_from_elements_at_0_K_eV": {"N": -1.03, "O": -3.67}, "in_equilibrium_with": ["N₂ gas at 1000 K and 1 bar", "solid Sr₃(BO₃)₂ from the Materials Project", "solid BN from the Materials Project", "solid Sc₂O₃ from the Materials Project", "solid Sr₂Al₆O₁₁ from the Materials Project"]}, "unpaired_electrons": {"+1": null, "0": 1, "-1": 0}, "capture_of_a_carrier": {"charge_before": 0, "captures": "electron", "zero_phonon_line_eV": 4.02, "relaxation_energy_eV": 1.23, "mean_phonon_energy_meV": 84, "huang_rhys_factor": null, "classical_barrier_to_nonradiative_capture_eV": null, "emission_peak_if_radiative_eV": 2.79, "emission_width_at_300_K_eV": 0.79}}, "ground_state": {"method": "r²SCAN", "program": "our DFT code", "energy_above_hull_meV_per_atom": 0, "magnetic_order": "none"}, "notes_on_the_results": {"notes": ["Aligned by the mean electrostatic potential, HSE06's valence-band top lies 0.85 eV below r²SCAN's, and its conduction-band bottom 0.62 eV above r²SCAN's, whose gap is 5.41 eV with the supercell's settings. Unless it is said below, a deep level stays put while those edges move, so its depth changes by that edge's shift.", "The formation energies and levels are from single points in our DFT code with r²SCAN, at the same k-point, on the structures that VASP relaxed: the perfect cell's and the defect's at charges of +1, 0 and −1. The elements' energies are our DFT code's too, as the chemical potentials are. The structures, the spins, the orbitals that decide which states count and the relaxation that follows a capture are VASP's. So are r²SCAN's own gap and band edges above, and the energy by which the perfect crystal traps a carrier, which therefore compares only roughly with the energies here.", "At a charge of −1, it has 2 B at 1.45 to 1.70 Å and 1 Sc at 2.11 Å, where O had 1 B at 1.39 Å and 1 Sc at 2.13 Å, and lies 0.5 Å off the site. At a charge of 0, with one unpaired electron and 73% of the atoms' spin on one N, it has 1 B at 1.44 Å and 1 Sc at 2.20 Å, where O had 1 B at 1.39 Å and 1 Sc at 2.13 Å. At a charge of +1, it has 1 B at 1.39 Å and 1 Sc at 2.26 Å, where O had 1 B at 1.39 Å and 1 Sc at 2.13 Å, and lies 0.3 Å off the site.", "At a charge of 0 the defect can capture an electron from the conduction-band bottom, which frees 4.02 eV. The atoms then move, by 4.3 amu^½ Å in mass-weighted distance, and give 1.23 eV to phonons, so the emission peaks at 2.79 eV. Of that relaxation, 0.41 eV is the correction for the cell's size, mostly for the ions' polarisation beyond it. The motion and its forces are only those within the cell. By the forces that set off that motion, the phonons' mean energy is 84 meV. That makes the band 0.76 eV wide at half its height in the cold, and 0.79 eV at 300 K. The classical barrier to capture and the Huang–Rhys factor are too sensitive to the small forces that were left on the initial structure to be given. Any error in HSE06's gap passes into these energies. Stiff modes rule the phonons' mean energy, and far softer ones the atoms' motion, so a Huang–Rhys factor made from that energy couldn't be trusted. The electron is taken from its band's edge, though by this method it first traps itself in this crystal, by 1.24 eV, which would lower the zero-phonon line by as much. In our tests in GaN, this method's emission peaks were 0.15 to 0.9 eV too low.", "N₂ and O₂ are taken as no richer than at 1000 K and 1 bar, and all else is at 0 K. With the Fermi level less than 1.54 eV below the conduction-band bottom its energy is below zero, so it would form until it had pushed the Fermi level back.", "The level (+1/0) lies inside r²SCAN's own valence band, and would leave the gap if it moved with that edge to HSE06's. By this method, the last hole at a charge of +1 is bound hardly more deeply, if at all, than one that traps itself in the perfect crystal, which gains 0.92 eV with its self-interaction avoided. So it may belong or pass to the host, and that charge may not be stable. Only the nearest neighbours are listed, so longer bonds may be left out. HSE06 often makes so wide a gap too narrow, by a few tenths of an eV or, in the widest, by over 2 eV, so levels may lie further from one edge or both than is given, and one just inside the true gap may be missed. The edges' error also passes into the formation energies of charged states, and of those with a shallow or localised carrier.", "With two or more holes, this defect may have a lower structure than the search found, since the atoms around it can then bond or move in more ways than were tried. So the values that this is likeliest to change aren't given, and the others are for the structures that were found."]}, "run_times": {"this_property": ["Our DFT code, r²SCAN single point (32 atoms, 3×3×3 k-mesh): 7 s on 4 vCPUs (Intel Xeon 6975P-C).", "Our DFT code, HSE06 single point with band energies (32 atoms, 3×3×3 k-mesh, bands at 4 k-points): 2.0 min on 16 vCPUs (AMD EPYC).", "Our DFT code, r²SCAN single point with band energies (32 atoms, 4×4×4 k-mesh, bands at 4 k-points): 4 s on 16 vCPUs (AMD EPYC).", "Our DFT code, r²SCAN DFPT Γ-point phonons, permittivity and Born charges with their ground state (32 atoms, 3×3×3 k-mesh, further k-points of its own for the field's response): 55 s on 16 vCPUs (AMD EPYC).", "pydefect, finite-size charge corrections, 12 runs: 2 to 4 s each on 4 vCPUs, summing to 32 s.", "Our DFT code, r²SCAN single point, 4 runs (128 atoms, 1 k-point): from 30 s (charged cell) to 2.0 min on 4 vCPUs (Intel Xeon), summing to 4.0 min.", "Its runs, timed or not, include those on the perfect crystal, and any on an element, but not those behind its hull of competing phases."]}}